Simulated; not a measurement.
{"fragment": "TaBr4", "formula": "TaBr4", "face": "ε-TaN(10-11)", "about": "Part of a network of reactions for the thermal atomic layer deposition of TaN on itself. The slab was cut from the crystal at rev-vdW-DF2's lattice (a = 5.210, c = 2.913 Å), and is 9.2 Å thick, with its lowest 58% of atoms held and N outermost. In rev-vdW-DF2 it had the lowest surface energy of 12 endings with the film's own formula, of 4 low-index faces that aren't polar, each in its smallest cell. In rev-vdW-DF2's tests of this slab with Cl, CO and an adatom, a finer k-mesh than the energies' moved an energy of adsorption by up to 0.02 eV (0.7%), a wider cell (where the site was the same) by 0.006 eV (0.3%), and more held layers by 0.03 eV (1.1%), where the percentages are of those energies' mean size. Vibrations are taken on a rigid slab, so by the reduced mass the stretch of a bond to one of its N, other than H's, can be a quarter or more too low. The film is taken to be this form of the crystal, though it may grow in another, or be amorphous.", "method": "Plane-wave PAW DFT. rev-vdW-DF2 made the structures and vibrations, from starts that learned potentials proposed, and r²SCAN+rVV10, optB88-vdW and RPBE are single points on those structures. optB88-vdW is close kin to rev-vdW-DF2, so their agreement shows little, and RPBE has no dispersion, so it binds large fragments too weakly. A star marks what is adsorbed. Each fragment is alone in its cell on a clean face, where a film that grows is crowded and rough. Energies are electronic, with no zero-point energy unless they say so. The slab is Ta48N48, with its lowest 56 atoms held, in a cell of 1.12 nm² by 25 Å, with a dipole correction. Its k-mesh is 2×2 shifted for structures and 3×3 shifted for energies, which are extrapolated from a Gaussian smearing of 0.2 eV. Each energy had a search for lower electronic states. rev-vdW-DF2's also tested for a magnet, and the other methods have spin only where it found one. Free molecules and solids were relaxed in rev-vdW-DF2 too, in cells and meshes of their own, and each method has one cutoff for them and the slab. Atoms count as bonded within 1.22 times the sum of their covalent radii plus 0.1 Å, and hollows of different stacking aren't told apart. Wavenumbers are with the slab held still, so by the reduced mass the stretch of a bond to one of its atoms is too low, by up to about half where that atom is much the lighter.", "search": "The learned potential PET-MAD relaxed 112 starts, which were made by docking it at random sites. It then tried 96 changes to the lowest. Another learned potential relaxed 144 more starts. DFT relaxed 4 of the proposed structures.", "known_errors": ["Against 9 binding energies of H, O and small molecules on Ru, Rh and Ir, derived from measurements, the mean absolute error was 0.33 eV (29% of the mean size) in rev-vdW-DF2, 0.49 (43%) in r²SCAN+rVV10, 0.33 (29%) in optB88-vdW and 0.29 (25%) in RPBE. In rev-vdW-DF2, all of them were too strong. RPBE's error is mostly that of NH₃ and two alkanes, which it binds too weakly or not at all. In rev-vdW-DF2, 7 differences between them of over 0.2 eV (0.61 on average) were 25% off, and 100% had the right sign. So rev-vdW-DF2 missed our pass mark (0.2 eV and 25%, with differences under 50% off and 85% right in sign). Trends between faces are barely tested. No measured case had a halogen, a precursor or a large ligand, or was on Mo or a compound.", "In all 26 whole reactions that were checked against tabulated enthalpies (of metal halides, carbonyls and RuO₄), all four methods put the way from the gaseous precursor to the film too far uphill, by a mean 1.6 to 1.9 eV a molecule (47% to 57% of the mean size). Their spread doesn't show this error, and how it's shared among the steps is unknown.", "A random 75 early fragments were searched again, about three times as hard and from another seed. In rev-vdW-DF2 that found a state over 0.1 eV lower (3% of a mean formation energy) in 6 of them, by at most 0.8 eV. The larger ones among them had had about 50 to 65 starts on PET-MAD, where later ones have 112."], "first_starts_that_became_something_else_on_PET-MAD": {"TaBr3* + Br*": 44, "TaBr2* + 2 Br*": 7}, "adsorption_energy_eV": {"reaction": "TaBr4(g) → TaBr4*", "unpaired_electrons_in_the_gas": 1, "rev-vdW-DF2": -5.45, "r²SCAN+rVV10": -5.73, "optB88-vdW": -5.45, "RPBE": -3.45, "range": "2.28 eV, 45% of their mean size (0.28 eV without RPBE)", "signs": "agree"}, "formation_energy_eV": {"reaction": "Ta(solid) + 4 HBr(g) → TaBr4* + 2 H2(g)", "rev-vdW-DF2": -7.77, "r²SCAN+rVV10": -8.38, "optB88-vdW": -8.1, "RPBE": -5.9, "range": "2.48 eV, 33% of their mean size (0.61 eV without RPBE)", "signs": "agree"}, "desorption": {"about": "Whole, by detailed balance with an ideal gas, assuming that every collision sticks with no barrier, on 15 sites a nm². It may react sooner. The adsorbate's atoms vibrate harmonically on a rigid slab, with imaginary modes and those under 50 cm⁻¹ raised to that, which understates the entropy of what is loosely bound.", "°C": [200, 300, 400], "rev-vdW-DF2_zero_point_change_on_adsorbing_eV": 0.02, "free_energy_of_adsorption_at_10_Pa_eV": {"rev-vdW-DF2": [-3.95, -3.65, -3.35], "r²SCAN+rVV10": [-4.23, -3.93, -3.64], "optB88-vdW": [-3.96, -3.66, -3.36], "RPBE": [-1.95, -1.65, -1.35]}, "log10_rate_constant_per_s": {"rev-vdW-DF2": [-38.5, -28.6, -21.6], "r²SCAN+rVV10": [-41.5, -31.1, -23.8], "optB88-vdW": [-38.6, -28.6, -21.7], "RPBE": [-17.2, -11.0, -6.7], "range": [24.3, 20.1, 17.1], "range_without_RPBE": [3.0, 2.5, 2.2]}}, "in_rev-vdW-DF2": {"bonded": "Ta to 2 N and 4 Ta; Br to 2 Ta; Br to 1 Ta (×2)", "bonds_to_the_slab_Å": {"Ta1–N(s)": [2.08, 2.28], "Ta1–Ta(s)": [2.65, 3.29, 3.56, 3.62], "Br2–Ta(s)": [2.69, 2.92], "Br4–Ta(s)": [2.61], "Br5–Ta(s)": [2.83]}, "own_bonds_Å": {"Ta1–Br2": 2.9, "Ta1–Br3": 2.54, "Ta1–Br4": 2.76, "Ta1–Br5": 2.64}, "bader_charge_e": -0.51, "bader_charges_e": {"Ta1": 1.7, "Br2": -0.56, "Br3": -0.55, "Br4": -0.54, "Br5": -0.56}, "work_function_eV": {"clean": 4.28, "with_it": 4.9}, "d_band_centre_of_the_bonded_atoms_when_clean_eV": 0.92, "largest_move_of_a_slab_atom_Å": 0.14, "wavenumbers_cm-1": "30 44 53 64 75 91 99 102 110 122 148 157 180 191 214", "poses_and_their_eV_above_it_on_the_structures_mesh": [["Ta to 2 N and 4 Ta; Br to 2 Ta; Br to 1 Ta (×2)", 0.0], ["Ta to 2 N and 3 Ta; Br to 1 Ta (×2); Br to 2 Ta", 0.13]], "structure_Å": "Ta1 0.00 0.00 1.15; Br2 2.33 -1.69 1.52; Br3 -0.76 -1.25 3.22; Br4 -2.11 1.58 1.98; Br5 1.74 1.84 1.88; Ta(s) -0.89 -0.19 -1.34; Ta(s) 1.07 2.42 -0.81; Ta(s) 1.07 -2.82 -0.86; N(s) 1.15 0.36 -0.78; Ta(s) -2.03 2.42 -0.48; N(s) -0.41 -1.74 0.08; Ta(s) 3.32 -0.20 -0.48"}, "doubts": ["Some of these results are doubtful; see the notes after them."], "notes_on_the_results": {"doubts": ["In DFT 1 of its 4 starts didn't stay whole, and the lowest of those became TaBr2* + 2 Br*, so this minimum may be a high and short-lived one, whose energy is no guide to how strongly the face binds it."]}, "run_times": ["a search for a fragment's poses with the learned potential PET-MAD (101 atoms): 663 s on 16 vCPUs (Intel Xeon).", "relaxations with a learned potential, and not DFT (101 atoms): 16 s on one shared H100.", "rev-vdW-DF2 relaxation of a slab, 5 runs (96 to 101 atoms): 72 to 678 s each on 16 vCPUs (AMD EPYC, Intel Xeon).", "rev-vdW-DF2 single point on a slab, with a search for lower electronic states, 3 runs (96 to 101 atoms): 51 to 2,290 s each on 16 vCPUs (Intel Xeon).", "r²SCAN+rVV10 single point on a slab, with a search for lower electronic states, 2 runs (96 to 101 atoms): 250 to 514 s each on 16 vCPUs (AMD EPYC, Intel Xeon).", "optB88-vdW single point on a slab, with a search for lower electronic states, 2 runs (96 to 101 atoms): 78 to 89 s each on 16 vCPUs (AMD EPYC, Intel Xeon).", "RPBE single point on a slab, with a search for lower electronic states, 2 runs (96 to 101 atoms): 96 to 153 s each on 16 vCPUs (Intel Xeon).", "rev-vdW-DF2 force constants of an adsorbate by finite differences in the DFT code (101 atoms): 592 s on 16 vCPUs (AMD EPYC)."]}